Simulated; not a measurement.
{"formula": "Ti6In2Si", "space_group": "P-62m", "property": "Bader charges", "method": {"name": "r²SCAN, with Bader's analysis of the density", "program": "our DFT code", "known_error": "In our tests on over 100 crystals, our DFT code's and VASP's mean charges of an element differed by 0.01 e in the median, and by about 0.3 e at most, in perchlorates, where our DFT code's match a calculation with all the electrons."}, "notes": ["A Bader charge is not an oxidation state: in a salt it's usually smaller, and in an alloy it also counts how the atoms share the space.", "Our own script averages the atoms' charges, and gives any maximum of the density on a bond between two like atoms of a non-metal or metalloid to those atoms.", "Electrons between the atoms, as in an electride, count as an atom's unless the density has a maximum there.", "The remaining notes are on the crystal's structure and ground state.", "r²SCAN can give a metal moments that are too large, or that the real one lacks, and can choose the wrong order."], "caution": "The crystal's structure or ground state is in some doubt; see the notes after the results.", "values": {"mean_charges_e": {"Ti": 0.89, "In": -1.52, "Si": -2.32}, "mean_basin_volumes_Å3": {"Ti": 13.8, "In": 28.4, "Si": 23.1}}, "structure": {"cell": {"a": 7.546, "c": 3.302}, "sites": [["Ti", "3f", 0.2529, 0, 0], ["Ti", "3g", 0.6383, 0, 0.5], ["In", "2c", "1/3", "2/3", 0], ["Si", "1b", 0, 0, 0.5]], "relaxed_in": "r²SCAN", "starting_structure": "a calculated one from the Alexandria database"}, "ground_state": {"method": "r²SCAN", "program": "our DFT code", "energy_above_hull_meV_per_atom": 44, "magnetic_order": "antiferromagnetic"}, "notes_on_the_results": {"notes": ["The remaining notes are on the crystal's structure and ground state.", "In its magnetic order, a distortion strains the crystal by up to 0.3%, which is averaged out in the structure that is given."]}, "run_times": {"this_property": ["Our DFT code, r²SCAN single point with Bader charges (18 atoms, 300 k-points, spin-polarised): 92 s on 16 vCPUs (AMD EPYC)."]}}